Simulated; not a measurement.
{"formula": "CrSnGeO6", "space_group": "P4_2nm", "property": "surface energy and band edges", "of": {"face": "(1 0 0)", "termination": "2 O, with O at 0.09 Å beneath it as cut"}, "method": {"name": "r²SCAN+U (U = 1 eV on Cr) on a slab, with HSE06 for the band edges that are marked so", "program": "dft", "known_error": "Magnets with a gap are untested, and on ten faces of other crystals ionisation energies were on average 0.8 eV too low in r²SCAN and 0.4 eV off in HSE06, and up to 1.7 and 1.1 too low. No slab in those tests had a U."}, "notes": ["The slab was started in the crystal's magnetic order, and no other was tried at the face.", "The band edges are the crystal's own, and leave out the face's states in the gap.", "The moments are sizes, for each element's outermost atoms, however deep those lie. Each is within a sphere whose radius is about 0.4 of its atom's shortest bond, so a change in that bond at the face changes the value by that alone.", "The cut breaks 4.9 Cr–O (1.91 Å), 4.9 Ge–O (1.89 Å) and 4.9 Sn–O (2.03 Å) bonds per nm², for the two new faces together.", "The slab is bare and stoichiometric. A learned potential (PET-OMat) chose its cut and starting positions, from which r²SCAN+U relaxed it, with its middle held. A reconstruction may have been missed.", "The values leave out spin–orbit coupling.", "The remaining notes are on the crystal's structure and ground state.", "r²SCAN+U can choose the wrong magnetic order, or give one to a crystal that really has none."], "caution": "Some of these results are doubtful; see the notes after them.", "values": {"surface_energy_J_per_m2": 1.21, "ionisation_energy_eV": 7.67, "electron_affinity_eV": 7.16, "ionisation_energy_hse06_eV": 8.73, "electron_affinity_hse06_eV": 6.72, "gap_at_face_eV": 0.21, "filled_surface_states_above_valence_top_eV": 0.31, "tensile_surface_stress_averaged_over_directions_N_per_m": 1.6, "outer_atoms_move_out_from_slab_middle_A": {"O": 0.12}, "moment_within_spheres_of_topmost_atoms_μB": {"Cr": 1.59}, "their_moment_within_spheres_in_the_crystal_μB": {"Cr": 1.78}}, "structure": {"cell": {"a": 4.521, "c": 9.034}, "sites": [["Cr", "2a", 0, 0, 0], ["Sn", "2a", 0, 0, 0.3318], ["Ge", "2a", 0, 0, 0.6669], ["O", "4c", 0.1833, 0.1833, 0.8306], ["O", "4c", 0.2022, 0.2022, 0.5091], ["O", "4c", 0.2043, 0.2043, 0.1575]], "relaxed_in": "r²SCAN+U (U = 1 eV on Cr)", "starting_structure": "a calculated one from the Alexandria database", "slab": {"atoms": 90, "thickness_A": 22.6, "surface_cell": {"a": 4.52, "b": 9.03, "gamma": 90.0}}}, "ground_state": {"method": "r²SCAN+U", "program": "dft", "energy_above_hull_meV_per_atom": 61, "magnetic_order": "ferromagnetic", "kind_of_order_is_decided_in_this_method": false}, "notes_on_the_results": {"notes": ["In HSE06 the crystal and the slab may have their open shells in different states, so its band edges are less sure.", "In the slab's middle, the orbitals that have a U started from the crystal's own filling. Near its faces they went on from a thinner slab's, which had started from that too. The free atoms were slightly shaken. Some or all of the outer Cr ions ended in another filling than the crystal's. The outer ions' other fillings weren't searched, and one may lie lower.", "The remaining notes are on the crystal's structure and ground state.", "The magnetic order is undecided, since the lowest states are too close to rank with confidence.", "The gap depends on the order: in r²SCAN+U and on the same k-points, another state, with opposed spins and no net moment, has a gap that is 0.25 eV wider.", "In our tests on oxides of tetravalent or pentavalent Cr, so narrow a gap in r²SCAN with a U was typically a quarter of HSE06's. So it may be several times too narrow, though the only one that we could set against measurement was too wide."]}, "run_times": {"this_property": ["The learned potential PET-OMat, first guess at the structure, which DFT may not use (18 atoms): 9 s on 4 vCPUs (AMD EPYC).", "The learned potential PET-OMat, screening and relaxations of candidate slabs, 4 runs: from 1.7 min (at most 96 atoms, 1 face) to 5.9 min (at most 96 atoms, 10 faces) on 16 vCPUs (AMD EPYC), summing to 15 min.", "r²SCAN+U relaxation in a fixed cell, 9 runs (spin-polarised): from 64 s (18 atoms, 220 k-points, 6 steps) to 7.5 min (108 atoms, 12 k-points, cell with vacuum, 7 steps) on 16 vCPUs (AMD EPYC), summing to 36 min.", "r²SCAN+U single point, 3 runs (18 atoms, spin-polarised): from 75 s (189 k-points) to 1.8 min (220 k-points) on 4 vCPUs (AMD EPYC), summing to 4.3 min.", "r²SCAN+U single point, 9 runs (spin-polarised): from 37 s (54 atoms, 8 k-points, cell with vacuum) to 5.8 min (108 atoms, 20 k-points, cell with vacuum) on 16 vCPUs (AMD EPYC), summing to 25 min.", "r²SCAN+U single point with band energies, 2 runs (spin-polarised, cell with vacuum): 5.5 min (90 atoms, 28 k-points, bands at 22 k-points) and 7.4 min (108 atoms, 20 k-points, bands at 17 k-points) on 16 vCPUs (AMD EPYC).", "r²SCAN+U single point with band energies, 2 runs (18 atoms, bands at 1 k-point, spin-polarised): 22 s (75 k-points) and 33 s (128 k-points) on 4 vCPUs (AMD EPYC).", "HSE06 single point with band energies (18 atoms, 75 k-points, bands at 3 k-points, spin-polarised): 66 s on 16 vCPUs (AMD EPYC).", "HSE06 single point, unfinished (72 atoms, 6 k-points, spin-polarised, cell with vacuum): 10 h on 16 vCPUs (AMD EPYC).", "HSE06 single point (54 atoms, 8 k-points, spin-polarised, cell with vacuum): 69 min on 16 vCPUs (AMD EPYC).", "Together these used 203 vCPU-hours.", "These runs were for 3 cuts of its faces together."]}}